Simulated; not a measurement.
{"formula": "CaY2Pt", "space_group": "Cmcm", "property": "orbital make-up of the electronic states", "method": {"name": "r²SCAN, with Löwdin's projections of the states", "program": "our DFT code", "known_error": "In our tests on 61 crystals, our DFT code and VASP agreed within 0.05 eV on a centre and 1 point on a share nine times in ten, but another choice of orbitals often changes a share by 10 to 60% of itself, and typically moves a centre by 0.1 eV, or by 0.3 for an early metal's d and 0.7 for a metal's p."}, "notes": ["Our DFT code projects the states on free atoms' orbitals, made orthogonal by Löwdin's method, and our own script averages over energy, so counts and shares are approximate.", "A shell's centre is the mean energy of the middle 80% of its filled states, over all its element's atoms, and its marks are the means around their 10% and 90% points. Its count includes its share of the bonds, so a formally empty shell has one too.", "Energies are from the Fermi level, and states are counted down to −12 eV, or −17 for Y 4d. A shell may have gaps between its marks, so its centre is a mean and needn't be a level. Weight in a distant band can pull a mark far out, and the centre too.", "Densities of states are of both spins, and are converged to about 5%, except beside narrow peaks and in dips. Those at the Fermi level are averaged over about 0.1 eV, so beside a steep edge they take in its tail.", "The rest of the states lies in shells that aren't named, such as most elements' outer s, or in no orbital, as between the atoms. Most metals' empty p shells aren't projected on, so their neighbours' counts and shares take in part of that weight.", "The empty d shell of Ca is projected on for the shares, and not for the counts.", "The d shells of Ca and Y are wide enough to take in part of the neighbours' states, so their weight in the filled states and at the Fermi level can be too high.", "These states are calculated without spin–orbit coupling, which would split Pt 5d."], "caution": "The crystal's structure or ground state is in some doubt; see the notes after the results.", "structure": {"cell": {"a": 3.993, "b": 12.598, "c": 9.116}, "sites": [["Ca", "4c", 0, 0.0695, 0.25], ["Y", "8f", 0, 0.3535, 0.0607], ["Pt", "4c", 0, 0.7597, 0.25]], "relaxed_in": "r²SCAN", "starting_structure": "a calculated one from the Alexandria database"}, "values": {"filled_shells": {"Y 4d": {"electrons_per_atom": 2.1, "centre_eV": -1.64, "lower_mark_eV": -4.0, "upper_mark_eV": -0.2}, "Pt 5d": {"electrons_per_atom": 9.1, "centre_eV": -3.61, "lower_mark_eV": -4.0, "upper_mark_eV": -3.1}}, "states_at_the_fermi_level_per_eV_per_atom": 0.91, "mean_states_per_eV_per_atom_in_ranges_from_the_fermi_level": {"−1.5 to 0 eV": 0.67, "−0.3 to 0 eV": 0.97, "0 to 0.3 eV": 0.93, "0 to 1.5 eV": 1.19}, "shares_at_the_fermi_level_percent": {"Y 4d": 66, "Ca 3d": 13, "Pt 5d": 3, "the rest": 18}, "states_at_the_fermi_level_per_eV_per_atom_of_its_element": {"Ca 3d": 0.47, "Y 4d": 1.19, "Pt 5d": 0.11}}, "ground_state": {"method": "r²SCAN", "program": "our DFT code", "energy_above_hull_meV_per_atom": 87, "magnetic_order": "ferromagnetic", "kind_of_order_is_decided_in_this_method": false}, "notes_on_the_results": {"notes": ["Within 1.5 eV of the Fermi level the density of states, per eV and atom and averaged over about 0.1 eV, is highest (1.61) at +1.15 eV. Within 1.5 eV of the Fermi level it is lowest (0.44) at −1.25 eV.", "The remaining notes are on the crystal's structure and ground state.", "DFT often gives a metal weak moments that the real one lacks, so this one's may not be real."]}, "run_times": {"this_property": ["Our DFT code, r²SCAN single point with density of states, 4 runs (8 atoms, 324 k-points, 2,312-point k-mesh for the density of states, spin-polarised): 58 s to 3.4 min each on 16 vCPUs, summing to 8.2 min.", "Of these, the runs added for the analysis of the shells (methods run: r²SCAN) used 69 vCPU-minutes.", "Of these, the runs added for the analysis of the Fermi level (methods run: r²SCAN) used 62 vCPU-minutes.", "A calculation may also rest on runs that weren't added for it."]}}